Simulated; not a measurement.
{"formula": "AgTe2Se3", "space_group": "I4/mmm", "property": "one free layer's structure and bands, and the energy to peel it off the crystal", "method": {"name": "r²SCAN+rVV10", "program": "dft", "known_error": "In our tests its exfoliation energies lay within the wide scatter of measurements for three crystals and 35% under the one measurement for a fourth, and of gapless layers only graphene has been compared, whose work function it put 0.3 eV too low."}, "notes": ["The layer's values leave out spin–orbit coupling.", "The shortest contact between the crystal's layers is Te–Se.", "The layer was relaxed with about 14 Å of vacuum between its images, keeping its symmetry, and wasn't tested for distortions or unstable vibrations. Its cell is converged to about 0.3% by its stress, with any steps made between relaxations in fixed cells.", "The space group and the ground state are the bulk crystal's, as are the sizes of the errors in the later notes, though their warnings about the method hold for the layer too."], "caution": "Some of these results are doubtful; see the notes after them.", "values": {"exfoliation_energy_meV_per_Å2": 23.5, "exfoliation_energy_meV_per_atom": 65, "exfoliation_energy_from_a_better_stacking_meV_per_Å2": 26.7, "layer_band_gap_eV": 0.0, "layer_states_at_fermi_level_per_eV_per_atom": 0.37, "layer_work_function_eV": 4.74, "layer_magnetic_order": "none", "layer_thickness_between_outermost_nuclei_Å": 5.57, "layer_strain_when_freed_percent": 0.4, "layer_spacing_in_the_crystal_Å": 9.13, "shortest_contact_between_layers_Å": 3.66}, "structure": {"free_layer": {"layer_group_in_its_standard_setting": "p4/mmm", "cell": {"a": 4.104, "b": 4.104, "gamma": 90.0}, "columns": ["element", "x", "y", "height_Å"], "atoms": [["Ag", 0.0, 0.0, 0.0], ["Te", 0.5, 0.5, -2.787], ["Te", 0.5, 0.5, 2.787], ["Se", 0.0, 0.0, -2.619], ["Se", 0.5, 0.5, 0.0], ["Se", 0.0, 0.0, 2.619]], "relaxed_in": "r²SCAN+rVV10"}, "bulk_crystal": {"cell": {"a": 4.089, "c": 18.257}, "sites": [["Ag", "2a", 0, 0, 0], ["Te", "4e", 0, 0, 0.3468], ["Se", "2b", 0, 0, 0.5], ["Se", "4e", 0, 0, 0.1463]], "relaxed_in": "r²SCAN+rVV10", "starting_structure": "a calculated one from the Alexandria database"}}, "ground_state": {"method": "r²SCAN+rVV10", "program": "dft", "energy_above_hull_meV_per_atom": 44, "magnetic_order": "none"}, "notes_on_the_results": {"notes": ["By an estimate from runs of rigid layers, the crystal would gain 3.2 meV/Å² by sliding its layers to another stacking."]}, "run_times": {"this_property": ["r²SCAN+rVV10 single point, 18 runs (6 atoms, 1,568 k-points): 16 to 41 s each on 16 vCPUs (AMD EPYC), summing to 8.3 min.", "r²SCAN+rVV10 single point, 4 runs (6 atoms, 196 k-points, cell with vacuum): from 16 s to 28 s (spin-polarised) on 4 vCPUs (AMD EPYC), summing to 91 s.", "r²SCAN+rVV10 relaxation in a fixed cell, 3 runs (6 atoms, 196 k-points, cell with vacuum, 4 steps): 9 to 11 s each on 16 vCPUs (AMD EPYC), summing to 31 s.", "r²SCAN+rVV10 single point with band energies (6 atoms, 196 k-points, bands at 96 k-points, cell with vacuum): 12 s on 16 vCPUs (AMD EPYC).", "Together these used 2.5 vCPU-hours."]}}